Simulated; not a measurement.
{"formula": "BaSrCl4", "space_group": "R-3m", "property": "spin–orbit splittings at the band edges", "method": {"name": "r²SCAN with spin–orbit coupling", "program": "dft", "known_error": "In our tests on 11 semiconductors with no atom heavier than tellurium, r²SCAN's split-off energies were typically 5% under the measured ones (in Carrier and Wei, arXiv:cond-mat/0403409), while its gaps are usually too narrow, and its spin splittings have had only one test against measurement (Sakano et al., arXiv:1205.3005)."}, "notes": ["The bands, and so the gap, were made self-consistent with spin–orbit coupling, with no atom moved.", "The crystal has an inversion, which with time reversal keeps every level twofold, so no band's spins are split.", "Coordinates of k are in the reciprocal axes of the conventional cell.", "The remaining notes are on the crystal's structure and ground state.", "The gap of a halide in r²SCAN+rVV10 is typically 25 to 35% too narrow, by our tests."], "structure": {"cell": {"a": 5.043, "c": 24.612}, "sites": [["Ba", "3a", 0, 0, 0], ["Sr", "3b", 0, 0, 0.5], ["Cl", "6c", 0, 0, 0.1286], ["Cl", "6c", 0, 0, 0.3787]], "relaxed_in": "r²SCAN+rVV10", "starting_structure": "a calculated one from the Alexandria database"}, "values": {"r²SCAN_gap_without_the_coupling_eV": 5.93, "r²SCAN_gap_with_the_coupling_eV": 5.93, "valence_top_at": "zone-boundary point k = (0, 0.5, 1)", "conduction_bottom_at": "zone-boundary point k = (0, 0.5, 1)", "valence_spin_splitting_meV": 0, "valence_spin_splitting_coefficient_α_eV_Å": 0, "conduction_spin_splitting_meV": 0, "conduction_spin_splitting_coefficient_α_eV_Å": 0}, "ground_state": {"method": "r²SCAN+rVV10", "program": "dft", "energy_above_hull_meV_per_atom": 22, "magnetic_order": "none"}, "notes_on_the_results": {"notes": ["Without the coupling, neither edge is a threefold level that lies clear of the other bands, so no split-off energy is given."]}, "run_times": {"this_property": ["r²SCAN single point, 2 runs (6 atoms): 5 s (64 k-points) and 8 s (256 k-points) on 4 vCPUs (Intel Xeon).", "r²SCAN single point with band energies, 2 runs (6 atoms, 64 k-points): 5 s (bands at 5 k-points) and 6 s (bands at 35 k-points) on 4 vCPUs (Intel Xeon).", "r²SCAN+SOC single point with band energies (6 atoms, 64 k-points, with a search for the band edges over many further k-points): 8 s on 16 vCPUs (Intel Xeon).", "Together these used 3.7 vCPU-minutes."]}}